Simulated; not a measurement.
{"material": "amorphous Nb₀.₆Ga₀.₄O₂.₁ on 4H-SiC", "family": "amorphous insulators on GaN and silicon carbide", "design": {"channel": "4H-SiC", "host": "Nb", "guest": "Ga", "share": 0.4, "nitrogen": 0}, "what": "one periodic stack of amorphous Nb₀.₆Ga₀.₄O₂.₁ and 4H-SiC(0001), with two interfaces", "formula": "Ga13Nb19C120H24O79Si120", "method": "Quenched from the melt with the learned potential PET-MAD, and partly relaxed in r²SCAN with the channel's inner planes held. The barriers use this stack's line-up, HSE06 edges for the channel, and dielectric-dependent PBE0 edges for the vibrating glass. The channel is two mirrored halves, whose backs are capped with hydrogen and face each other across a gap.", "check_against_measurements": {"summary": "Barriers for holes were compared with 18 photoemission values from three groups, mostly of simple oxides on GaN. A change of insulator within one group's values was 0.63 eV off, against 1.03 eV for predicting no change, but among the metal oxides alone it was hardly better than predicting no change. Barriers for electrons failed the same check (1.6 eV off, no better than no change), and oxynitrides, the interface's own dipole and the other properties are unchecked.", "properties": {"barrier for holes": {"bar": "missed, with an error in a change of 0.63 eV, where 0.5 was allowed and predicting no change gives 1.03", "least_change_taken_as_resolved": "0.65 eV"}}, "failed": {"barrier for electrons": "an error in a change of 1.63 eV, against a bar of 0.50 and 1.60 for predicting no change"}}, "known_limit": "Against 12 measured cases on GaN and SiC, ten of this method's conduction edges were within about 0.8 eV, as often high as low. MgO's was about 3 eV too low, and that of an oxide of Al and Ti 1.5 eV too high. So a change in the barrier for electrons between insulators was no better than predicting none.", "caveats": ["By our own rule, a cell is partly crystallised if its cations' strongest Bragg peak is over half a perfect crystal's. Glassy ones have 0.15 to 0.4 of it, and some lie between.", "The hybrid's gaps of these glasses can miss those of real films by about 2 eV either way. Silica's is 9.9 eV against a measured 8.9 (Afanas'ev and Stesmans, 2000), and MgO's barriers on GaN are 2.3 eV for holes and 0.1 for electrons, against a measured 1.2 and 2.8 (Supardan and colleagues, 2019)."], "quench_ps": 13.8, "partly_crystallised": false, "strongest_bragg_peak_of_the_cations": 0.211, "barriers_ev": {"electrons": -0.249, "holes": 2.663}, "r2scan_gap_at_one_k_point_ev": 1.086, "largest_force_left_ev_angstrom": 0.051, "structure_from_learned_potential": {"lattice_angstrom": [[9.228, 5.328, 0.0], [-9.228, 5.328, 0.0], [0.0, 0.0, 48.88]], "sites_fractional": [["Si", 0.9935, 0.5024, 0.5627], ["Si", 0.1691, 0.8336, 0.5598], ["Si", 0.0048, 0.0044, 0.5612], ["Si", 0.1685, 0.3322, 0.5603], ["Si", 0.3293, 0.6613, 0.56], ["Si", 0.3342, 0.1633, 0.5595], ["Si", 0.4991, 0.5036, 0.5608], ["Si", 0.6671, 0.8321, 0.5595], ["Si", 0.4996, 0.999, 0.5576], ["Si", 0.6646, 0.3322, 0.5607], ["Si", 0.8295, 0.6654, 0.5604], ["Si", 0.8293, 0.1651, 0.5624], ["C", 0.1641, 0.6648, 0.5482], ["C", 0.3326, 0.9985, 0.546], ["C", 0.1685, 0.1672, 0.5472], ["C", 0.3317, 0.4981, 0.547], ["C", 0.4982, 0.8295, 0.5476], ["C", 0.4985, 0.3343, 0.5484], ["C", 0.666, 0.6663, 0.5469], ["C", 0.8352, 0.0014, 0.5486], ["C", 0.6667, 0.1669, 0.5473], ["C", 0.8302, 0.5001, 0.5475], ["C", 0.9999, 0.8336, 0.549], ["C", 0.9991, 0.3342, 0.55], ["Si", 0.1658, 0.6658, 0.5094], ["Si", 0.333, 0.9998, 0.5083], ["Si", 0.1669, 0.1669, 0.5089], ["Si", 0.3329, 0.4994, 0.5089], ["Si", 0.4995, 0.8321, 0.5089], ["Si", 0.4999, 0.3338, 0.5095], ["Si", 0.6665, 0.6661, 0.5088], ["Si", 0.8341, 0.0007, 0.5096], ["Si", 0.6674, 0.1673, 0.509], ["Si", 0.8328, 0.5, 0.5093], ["Si", 0.9997, 0.8334, 0.5096], ["Si", 0.9996, 0.3337, 0.5102], ["C", 0.1667, 0.5, 0.4964], ["C", 0.3333, 0.8333, 0.4964], ["C", 0.1667, 1.0, 0.4964], ["C", 0.3333, 0.3333, 0.4964], ["C", 0.5, 0.6667, 0.4964], ["C", 0.5, 0.1667, 0.4964], ["C", 0.6667, 0.5, 0.4964], ["C", 0.8333, 0.8333, 0.4964], ["C", 0.6667, 1.0, 0.4964], ["C", 0.8333, 0.3333, 0.4964], ["C", 0.0, 0.6667, 0.4964], ["C", 0.0, 0.1667, 0.4964], ["Si", 0.1667, 0.5, 0.4576], ["Si", 0.3333, 0.8333, 0.4576], ["Si", 0.1667, 1.0, 0.4576], ["Si", 0.3333, 0.3333, 0.4576], ["Si", 0.5, 0.6667, 0.4576], ["Si", 0.5, 0.1667, 0.4576], ["Si", 0.6667, 0.5, 0.4576], ["Si", 0.8333, 0.8333, 0.4576], ["Si", 0.6667, 1.0, 0.4576], ["Si", 0.8333, 0.3333, 0.4576], ["Si", 0.0, 0.6667, 0.4576], ["Si", 0.0, 0.1667, 0.4576], ["C", 0.1667, 0.6667, 0.4447], ["C", 0.3333, 0.0, 0.4447], ["C", 0.1667, 0.1667, 0.4447], ["C", 0.3333, 0.5, 0.4447], ["C", 0.5, 0.8333, 0.4447], ["C", 0.5, 0.3333, 0.4447], ["C", 0.6667, 0.6667, 0.4447], ["C", 0.8333, 0.0, 0.4447], ["C", 0.6667, 0.1667, 0.4447], ["C", 0.8333, 0.5, 0.4447], ["C", 0.0, 0.8333, 0.4447], ["C", 0.0, 0.3333, 0.4447], ["Si", 0.1667, 0.6667, 0.4061], ["Si", 0.3333, 0.0, 0.4061], ["Si", 0.1667, 0.1667, 0.4061], ["Si", 0.3333, 0.5, 0.4061], ["Si", 0.5, 0.8333, 0.4061], ["Si", 0.5, 0.3333, 0.4061], ["Si", 0.6667, 0.6667, 0.4061], ["Si", 0.8333, 0.0, 0.4061], ["Si", 0.6667, 0.1667, 0.4061], ["Si", 0.8333, 0.5, 0.4061], ["Si", 0.0, 0.8333, 0.4061], ["Si", 0.0, 0.3333, 0.4061], ["C", 1.0, 0.5, 0.3933], ["C", 0.1667, 0.8333, 0.3933], ["C", 0.0, 0.0, 0.3933], ["C", 0.1667, 0.3333, 0.3933], ["C", 0.3333, 0.6667, 0.3933], ["C", 0.3333, 0.1667, 0.3933], ["C", 0.5, 0.5, 0.3933], ["C", 0.6667, 0.8333, 0.3933], ["C", 0.5, 1.0, 0.3933], ["C", 0.6667, 0.3333, 0.3933], ["C", 0.8333, 0.6667, 0.3933], ["C", 0.8333, 0.1667, 0.3933], ["Si", 1.0, 0.5, 0.3546], ["Si", 0.1667, 0.8333, 0.3546], ["Si", 0.0, 0.0, 0.3546], ["Si", 0.1667, 0.3333, 0.3546], ["Si", 0.3333, 0.6667, 0.3546], ["Si", 0.3333, 0.1667, 0.3546], ["Si", 0.5, 0.5, 0.3546], ["Si", 0.6667, 0.8333, 0.3546], ["Si", 0.5, 1.0, 0.3546], ["Si", 0.6667, 0.3333, 0.3546], ["Si", 0.8333, 0.6667, 0.3546], ["Si", 0.8333, 0.1667, 0.3546], ["C", 0.1667, 0.6667, 0.3417], ["C", 0.3333, 0.0, 0.3417], ["C", 0.1667, 0.1667, 0.3417], ["C", 0.3333, 0.5, 0.3417], ["C", 0.5, 0.8333, 0.3417], ["C", 0.5, 0.3333, 0.3417], ["C", 0.6667, 0.6667, 0.3417], ["C", 0.8333, 0.0, 0.3417], ["C", 0.6667, 0.1667, 0.3417], ["C", 0.8333, 0.5, 0.3417], ["C", 0.0, 0.8333, 0.3417], ["C", 0.0, 0.3333, 0.3417], ["H", 0.1667, 0.6667, 0.3198], ["H", 0.3333, 0.0, 0.3198], ["H", 0.1667, 0.1667, 0.3198], ["H", 0.3333, 0.5, 0.3198], ["H", 0.5, 0.8333, 0.3198], ["H", 0.5, 0.3333, 0.3198], ["H", 0.6667, 0.6667, 0.3198], ["H", 0.8333, 0.0, 0.3198], ["H", 0.6667, 0.1667, 0.3198], ["H", 0.8333, 0.5, 0.3198], ["H", 0.0, 0.8333, 0.3198], ["H", 0.0, 0.3333, 0.3198], ["Si", 0.9994, 0.5031, 0.9988], ["Si", 0.1656, 0.834, 1.0], ["Si", 0.9998, 0.0012, 0.001], ["Si", 0.162, 0.3317, 0.0002], ["Si", 0.3345, 0.67, 0.9995], ["Si", 0.3334, 0.1681, 0.0008], ["Si", 0.4968, 0.5005, 0.9987], ["Si", 0.6671, 0.8351, 0.001], ["Si", 0.4998, 0.9993, 0.9993], ["Si", 0.6646, 0.3353, 0.9989], ["Si", 0.8328, 0.67, 0.0003], ["Si", 0.832, 0.1727, 0.9975], ["C", 0.1669, 0.6688, 0.012], ["C", 0.3327, 0.0002, 0.0121], ["C", 0.1662, 0.1673, 0.0134], ["C", 0.3302, 0.5003, 0.012], ["C", 0.5005, 0.8343, 0.0135], ["C", 0.4988, 0.335, 0.0124], ["C", 0.665, 0.667, 0.0125], ["C", 0.8336, 0.0046, 0.0118], ["C", 0.665, 0.1678, 0.0121], ["C", 0.8324, 0.5027, 0.0124], ["C", 0.0002, 0.8348, 0.0134], ["C", 0.9982, 0.3354, 0.0124], ["Si", 0.1665, 0.6668, 0.0511], ["Si", 0.3334, 0.9999, 0.0513], ["Si", 0.1666, 0.1669, 0.0518], ["Si", 0.3327, 0.5001, 0.051], ["Si", 0.5002, 0.8336, 0.0516], ["Si", 0.5001, 0.3338, 0.0512], ["Si", 0.6661, 0.6662, 0.0514], ["Si", 0.8333, 0.0015, 0.0511], ["Si", 0.6667, 0.1669, 0.0508], ["Si", 0.8331, 0.5003, 0.0511], ["Si", 0.0002, 0.8334, 0.0518], ["Si", 0.9993, 0.3336, 0.051], ["C", 0.1667, 0.5, 0.0643], ["C", 0.3333, 0.8333, 0.0643], ["C", 0.1667, 1.0, 0.0643], ["C", 0.3333, 0.3333, 0.0643], ["C", 0.5, 0.6667, 0.0643], ["C", 0.5, 0.1667, 0.0643], ["C", 0.6667, 0.5, 0.0643], ["C", 0.8333, 0.8333, 0.0643], ["C", 0.6667, 1.0, 0.0643], ["C", 0.8333, 0.3333, 0.0643], ["C", 0.0, 0.6667, 0.0643], ["C", 0.0, 0.1667, 0.0643], ["Si", 0.1667, 0.5, 0.103], ["Si", 0.3333, 0.8333, 0.103], ["Si", 0.1667, 1.0, 0.103], ["Si", 0.3333, 0.3333, 0.103], ["Si", 0.5, 0.6667, 0.103], ["Si", 0.5, 0.1667, 0.103], ["Si", 0.6667, 0.5, 0.103], ["Si", 0.8333, 0.8333, 0.103], ["Si", 0.6667, 1.0, 0.103], ["Si", 0.8333, 0.3333, 0.103], ["Si", 0.0, 0.6667, 0.103], ["Si", 0.0, 0.1667, 0.103], ["C", 0.1667, 0.6667, 0.1159], ["C", 0.3333, 0.0, 0.1159], ["C", 0.1667, 0.1667, 0.1159], ["C", 0.3333, 0.5, 0.1159], ["C", 0.5, 0.8333, 0.1159], ["C", 0.5, 0.3333, 0.1159], ["C", 0.6667, 0.6667, 0.1159], ["C", 0.8333, 0.0, 0.1159], ["C", 0.6667, 0.1667, 0.1159], ["C", 0.8333, 0.5, 0.1159], ["C", 0.0, 0.8333, 0.1159], ["C", 0.0, 0.3333, 0.1159], ["Si", 0.1667, 0.6667, 0.1545], ["Si", 0.3333, 0.0, 0.1545], ["Si", 0.1667, 0.1667, 0.1545], ["Si", 0.3333, 0.5, 0.1545], ["Si", 0.5, 0.8333, 0.1545], ["Si", 0.5, 0.3333, 0.1545], ["Si", 0.6667, 0.6667, 0.1545], ["Si", 0.8333, 0.0, 0.1545], ["Si", 0.6667, 0.1667, 0.1545], ["Si", 0.8333, 0.5, 0.1545], ["Si", 0.0, 0.8333, 0.1545], ["Si", 0.0, 0.3333, 0.1545], ["C", 1.0, 0.5, 0.1673], ["C", 0.1667, 0.8333, 0.1673], ["C", 0.0, 0.0, 0.1673], ["C", 0.1667, 0.3333, 0.1673], ["C", 0.3333, 0.6667, 0.1673], ["C", 0.3333, 0.1667, 0.1673], ["C", 0.5, 0.5, 0.1673], ["C", 0.6667, 0.8333, 0.1673], ["C", 0.5, 1.0, 0.1673], ["C", 0.6667, 0.3333, 0.1673], ["C", 0.8333, 0.6667, 0.1673], ["C", 0.8333, 0.1667, 0.1673], ["Si", 1.0, 0.5, 0.206], ["Si", 0.1667, 0.8333, 0.206], ["Si", 0.0, 0.0, 0.206], ["Si", 0.1667, 0.3333, 0.206], ["Si", 0.3333, 0.6667, 0.206], ["Si", 0.3333, 0.1667, 0.206], ["Si", 0.5, 0.5, 0.206], ["Si", 0.6667, 0.8333, 0.206], ["Si", 0.5, 1.0, 0.206], ["Si", 0.6667, 0.3333, 0.206], ["Si", 0.8333, 0.6667, 0.206], ["Si", 0.8333, 0.1667, 0.206], ["C", 0.1667, 0.6667, 0.2189], ["C", 0.3333, 0.0, 0.2189], ["C", 0.1667, 0.1667, 0.2189], ["C", 0.3333, 0.5, 0.2189], ["C", 0.5, 0.8333, 0.2189], ["C", 0.5, 0.3333, 0.2189], ["C", 0.6667, 0.6667, 0.2189], ["C", 0.8333, 0.0, 0.2189], ["C", 0.6667, 0.1667, 0.2189], ["C", 0.8333, 0.5, 0.2189], ["C", 0.0, 0.8333, 0.2189], ["C", 0.0, 0.3333, 0.2189], ["H", 0.1667, 0.6667, 0.2408], ["H", 0.3333, 0.0, 0.2408], ["H", 0.1667, 0.1667, 0.2408], ["H", 0.3333, 0.5, 0.2408], ["H", 0.5, 0.8333, 0.2408], ["H", 0.5, 0.3333, 0.2408], ["H", 0.6667, 0.6667, 0.2408], ["H", 0.8333, 0.0, 0.2408], ["H", 0.6667, 0.1667, 0.2408], ["H", 0.8333, 0.5, 0.2408], ["H", 0.0, 0.8333, 0.2408], ["H", 0.0, 0.3333, 0.2408], ["O", 0.3027, 0.7374, 0.694], ["O", 0.8335, 0.1901, 0.9642], ["Ga", 0.4995, 0.0265, 0.7726], ["O", 0.8188, 0.3574, 0.6405], ["Nb", 0.1884, 0.1595, 0.62], ["O", 0.9986, 0.7668, 0.8314], ["Nb", 0.9785, 0.3838, 0.6662], ["O", 0.009, 0.9998, 0.967], ["O", 0.2651, 0.6986, 0.7489], ["Ga", 0.671, 0.0342, 0.8846], ["Ga", 0.8886, 0.012, 0.667], ["Nb", 0.511, 0.4501, 0.6679], ["O", 0.2299, 0.1483, 0.707], ["O", 0.7876, 0.8521, 0.6437], ["O", 0.7536, 0.5222, 0.7531], ["O", 0.6842, 0.5357, 0.6375], ["O", 0.9027, 0.9662, 0.7012], ["Ga", 0.9815, 0.2801, 0.7395], ["O", 0.3156, 0.8113, 0.6417], ["O", 0.3234, 0.1658, 0.9665], ["O", 0.0406, 0.6378, 0.7883], ["O", 0.042, 0.9209, 0.7505], ["O", 0.4709, 0.3795, 0.737], ["O", 0.669, 0.3399, 0.9659], ["Nb", 0.7985, 0.7027, 0.828], ["O", 0.1918, 0.3293, 0.5944], ["O", 0.2831, 0.0625, 0.641], ["O", 0.6, 0.2257, 0.773], ["O", 0.0364, 0.0306, 0.5944], ["O", 0.7654, 0.656, 0.8651], ["O", 0.8839, 0.094, 0.7547], ["O", 0.1937, 0.8468, 0.5934], ["O", 0.9737, 0.3234, 0.7013], ["O", 0.6656, 0.3299, 0.5937], ["Ga", 0.8306, 0.3522, 0.9498], ["O", 0.8072, 0.3151, 0.8139], ["O", 0.1693, 0.3458, 0.7433], ["Ga", 0.1199, 0.7221, 0.6933], ["O", 0.4924, 0.9775, 0.9661], ["O", 0.8178, 0.1552, 0.5952], ["O", 0.824, 0.1802, 0.8687], ["O", 0.0278, 0.5144, 0.8489], ["O", 0.8592, 0.8765, 0.8015], ["O", 0.4917, 0.628, 0.6413], ["Nb", 0.8754, 0.9237, 0.765], ["O", 0.491, 0.9923, 0.5908], ["Nb", 0.5202, 0.834, 0.9451], ["Nb", 0.6277, 0.5618, 0.7332], ["O", 0.9749, 0.5168, 0.5952], ["O", 0.9329, 0.7144, 0.9131], ["O", 0.6707, 0.8224, 0.5928], ["O", 0.4975, 0.5292, 0.5937], ["O", 0.152, 0.3044, 0.9666], ["O", 0.6022, 0.7218, 0.8258], ["O", 0.0078, 0.5681, 0.6714], ["O", 0.5399, 0.9369, 0.744], ["O", 0.8488, 0.7009, 0.9666], ["Ga", 0.8037, 0.4818, 0.6145], ["O", 0.9934, 0.5033, 0.9657], ["O", 0.1514, 0.4443, 0.644], ["Nb", 0.4959, 0.8164, 0.8277], ["O", 0.559, 0.9538, 0.8006], ["O", 0.4711, 0.6184, 0.7329], ["Nb", 0.7719, 0.5377, 0.8972], ["O", 0.5738, 0.8487, 0.6915], ["Nb", 0.4679, 0.9042, 0.6712], ["Ga", 0.293, 0.3312, 0.7219], ["Nb", 0.0066, 0.833, 0.9441], ["Ga", 0.1009, 0.6728, 0.8258], ["Nb", 0.4323, 0.7629, 0.7268], ["O", 0.0689, 0.1115, 0.6487], ["O", 0.3299, 0.1399, 0.5929], ["Nb", 0.1398, 0.7681, 0.7604], ["O", 0.4934, 0.4996, 0.9661], ["O", 0.3013, 0.9457, 0.7701], ["Ga", 0.7403, 0.1663, 0.6273], ["O", 0.1521, 0.8324, 0.9652], ["O", 0.8117, 0.659, 0.5944], ["O", 0.485, 0.273, 0.672], ["O", 0.8267, 0.412, 0.9142], ["O", 0.6173, 0.983, 0.918], ["O", 0.8945, 0.3676, 0.7577], ["O", 0.6066, 0.5013, 0.9124], ["Nb", 0.196, 0.1866, 0.9437], ["O", 0.7227, 0.3979, 0.865], ["O", 0.3516, 0.6875, 0.9662], ["Nb", 0.3493, 0.96, 0.6173], ["Nb", 0.316, 0.5067, 0.621], ["O", 0.542, 0.9203, 0.8599], ["Ga", 0.3163, 0.0913, 0.6809], ["Nb", 0.7704, 0.3932, 0.7794], ["O", 0.1405, 0.9003, 0.6857], ["Nb", 0.681, 0.7022, 0.6208], ["O", 0.554, 0.0421, 0.6399], ["O", 0.4422, 0.0277, 0.6922], ["O", 0.6652, 0.8368, 0.9666], ["O", 0.3466, 0.3484, 0.6341], ["O", 0.1068, 0.0121, 0.9221], ["O", 0.3042, 0.3318, 0.9195], ["Ga", 0.4587, 0.5105, 0.9306], ["O", 0.6595, 0.5653, 0.6953], ["O", 0.4748, 0.6818, 0.92], ["O", 0.0417, 0.7029, 0.7271], ["O", 0.7482, 0.5415, 0.8075], ["Ga", 0.0628, 0.9683, 0.7127], ["O", 0.293, 0.7249, 0.8243], ["O", 0.8485, 0.1552, 0.6566], ["Nb", 0.8488, 0.3485, 0.8505], ["O", 0.3591, 0.4339, 0.6879], ["O", 0.7278, 0.7667, 0.7479], ["O", 0.3137, 0.6338, 0.5936]]}, "structure_after_r2scan": {"lattice_angstrom": [[9.228, 5.328, 0.0], [-9.228, 5.328, 0.0], [0.0, 0.0, 48.88]], "sites_fractional": [["Si", 0.9947, 0.5013, 0.5628], ["Si", 0.1689, 0.832, 0.56], ["Si", 0.0052, 0.0038, 0.5614], ["Si", 0.169, 0.3311, 0.5604], ["Si", 0.3301, 0.6608, 0.5602], ["Si", 0.3349, 0.1622, 0.5596], ["Si", 0.5, 0.5026, 0.5607], ["Si", 0.6681, 0.8321, 0.5597], ["Si", 0.5001, 0.9981, 0.5578], ["Si", 0.6653, 0.3308, 0.561], ["Si", 0.8306, 0.6647, 0.5604], ["Si", 0.8301, 0.1641, 0.5623], ["C", 0.1649, 0.6638, 0.5484], ["C", 0.333, 0.9972, 0.5462], ["C", 0.1691, 0.1665, 0.5473], ["C", 0.3323, 0.4975, 0.5473], ["C", 0.499, 0.829, 0.5478], ["C", 0.4995, 0.3335, 0.5486], ["C", 0.6668, 0.666, 0.5471], ["C", 0.8358, 0.0007, 0.5486], ["C", 0.667, 0.1659, 0.5474], ["C", 0.8309, 0.4991, 0.5477], ["C", 0.0005, 0.8331, 0.5492], ["C", 0.9999, 0.3334, 0.5501], ["Si", 0.166, 0.6657, 0.5094], ["Si", 0.333, 0.9995, 0.5083], ["Si", 0.167, 0.1668, 0.5089], ["Si", 0.333, 0.4993, 0.5089], ["Si", 0.4996, 0.8319, 0.5089], ["Si", 0.5, 0.3336, 0.5095], ["Si", 0.6666, 0.6661, 0.5089], ["Si", 0.8342, 0.0004, 0.5096], ["Si", 0.6673, 0.167, 0.5091], ["Si", 0.8328, 0.4997, 0.5093], ["Si", 0.9999, 0.8333, 0.5095], ["Si", 0.9999, 0.3335, 0.5101], ["C", 0.1667, 0.5, 0.4964], ["C", 0.3333, 0.8333, 0.4964], ["C", 0.1667, 1.0, 0.4964], ["C", 0.3333, 0.3333, 0.4964], ["C", 0.5, 0.6667, 0.4964], ["C", 0.5, 0.1667, 0.4964], ["C", 0.6667, 0.5, 0.4964], ["C", 0.8333, 0.8333, 0.4964], ["C", 0.6667, 1.0, 0.4964], ["C", 0.8333, 0.3333, 0.4964], ["C", 0.0, 0.6667, 0.4964], ["C", 0.0, 0.1667, 0.4964], ["Si", 0.1667, 0.5, 0.4576], ["Si", 0.3333, 0.8333, 0.4576], ["Si", 0.1667, 1.0, 0.4576], ["Si", 0.3333, 0.3333, 0.4576], ["Si", 0.5, 0.6667, 0.4576], ["Si", 0.5, 0.1667, 0.4576], ["Si", 0.6667, 0.5, 0.4576], ["Si", 0.8333, 0.8333, 0.4576], ["Si", 0.6667, 1.0, 0.4576], ["Si", 0.8333, 0.3333, 0.4576], ["Si", 0.0, 0.6667, 0.4576], ["Si", 0.0, 0.1667, 0.4576], ["C", 0.1667, 0.6667, 0.4447], ["C", 0.3333, 0.0, 0.4447], ["C", 0.1667, 0.1667, 0.4447], ["C", 0.3333, 0.5, 0.4447], ["C", 0.5, 0.8333, 0.4447], ["C", 0.5, 0.3333, 0.4447], ["C", 0.6667, 0.6667, 0.4447], ["C", 0.8333, 0.0, 0.4447], ["C", 0.6667, 0.1667, 0.4447], ["C", 0.8333, 0.5, 0.4447], ["C", 0.0, 0.8333, 0.4447], ["C", 0.0, 0.3333, 0.4447], ["Si", 0.1667, 0.6667, 0.4061], ["Si", 0.3333, 0.0, 0.4061], ["Si", 0.1667, 0.1667, 0.4061], ["Si", 0.3333, 0.5, 0.4061], ["Si", 0.5, 0.8333, 0.4061], ["Si", 0.5, 0.3333, 0.4061], ["Si", 0.6667, 0.6667, 0.4061], ["Si", 0.8333, 0.0, 0.4061], ["Si", 0.6667, 0.1667, 0.4061], ["Si", 0.8333, 0.5, 0.4061], ["Si", 0.0, 0.8333, 0.4061], ["Si", 0.0, 0.3333, 0.4061], ["C", 1.0, 0.5, 0.3933], ["C", 0.1667, 0.8333, 0.3933], ["C", 0.0, 0.0, 0.3933], ["C", 0.1667, 0.3333, 0.3933], ["C", 0.3333, 0.6667, 0.3933], ["C", 0.3333, 0.1667, 0.3933], ["C", 0.5, 0.5, 0.3933], ["C", 0.6667, 0.8333, 0.3933], ["C", 0.5, 1.0, 0.3933], ["C", 0.6667, 0.3333, 0.3933], ["C", 0.8333, 0.6667, 0.3933], ["C", 0.8333, 0.1667, 0.3933], ["Si", 1.0, 0.5, 0.3546], ["Si", 0.1667, 0.8333, 0.3546], ["Si", 0.0, 0.0, 0.3546], ["Si", 0.1667, 0.3333, 0.3546], ["Si", 0.3333, 0.6667, 0.3546], ["Si", 0.3333, 0.1667, 0.3546], ["Si", 0.5, 0.5, 0.3546], ["Si", 0.6667, 0.8333, 0.3546], ["Si", 0.5, 1.0, 0.3546], ["Si", 0.6667, 0.3333, 0.3546], ["Si", 0.8333, 0.6667, 0.3546], ["Si", 0.8333, 0.1667, 0.3546], ["C", 0.1667, 0.6667, 0.3417], ["C", 0.3333, 0.0, 0.3417], ["C", 0.1667, 0.1667, 0.3417], ["C", 0.3333, 0.5, 0.3417], ["C", 0.5, 0.8333, 0.3417], ["C", 0.5, 0.3333, 0.3417], ["C", 0.6667, 0.6667, 0.3417], ["C", 0.8333, 0.0, 0.3417], ["C", 0.6667, 0.1667, 0.3417], ["C", 0.8333, 0.5, 0.3417], ["C", 0.0, 0.8333, 0.3417], ["C", 0.0, 0.3333, 0.3417], ["H", 0.1667, 0.6667, 0.3198], ["H", 0.3333, 0.0, 0.3198], ["H", 0.1667, 0.1667, 0.3198], ["H", 0.3333, 0.5, 0.3198], ["H", 0.5, 0.8333, 0.3198], ["H", 0.5, 0.3333, 0.3198], ["H", 0.6667, 0.6667, 0.3198], ["H", 0.8333, 0.0, 0.3198], ["H", 0.6667, 0.1667, 0.3198], ["H", 0.8333, 0.5, 0.3198], ["H", 0.0, 0.8333, 0.3198], ["H", 0.0, 0.3333, 0.3198], ["Si", 0.9998, 0.5017, 0.9993], ["Si", 0.166, 0.8335, 0.0005], ["Si", 0.0001, 0.0005, 0.0013], ["Si", 0.1626, 0.3306, 0.0004], ["Si", 0.3351, 0.6694, 0.9997], ["Si", 0.3338, 0.1678, 0.0012], ["Si", 0.4983, 0.5001, 0.999], ["Si", 0.667, 0.8347, 0.0013], ["Si", 0.5004, 0.9989, 0.9998], ["Si", 0.6653, 0.3346, 0.9993], ["Si", 0.8336, 0.6701, 0.0006], ["Si", 0.8324, 0.1711, 0.9982], ["C", 0.1674, 0.6681, 0.0121], ["C", 0.3332, 0.0001, 0.0123], ["C", 0.1667, 0.1668, 0.0136], ["C", 0.331, 0.4997, 0.0119], ["C", 0.5007, 0.8337, 0.0137], ["C", 0.4994, 0.3346, 0.0126], ["C", 0.6656, 0.6669, 0.0126], ["C", 0.8339, 0.0034, 0.0121], ["C", 0.6653, 0.1671, 0.0125], ["C", 0.8329, 0.5025, 0.0126], ["C", 0.0008, 0.8345, 0.0137], ["C", 0.9991, 0.3345, 0.0127], ["Si", 0.1666, 0.6666, 0.0512], ["Si", 0.3335, 0.9999, 0.0514], ["Si", 0.1667, 0.1667, 0.0519], ["Si", 0.3327, 0.4999, 0.051], ["Si", 0.5002, 0.8334, 0.0517], ["Si", 0.5001, 0.3336, 0.0513], ["Si", 0.6662, 0.6662, 0.0514], ["Si", 0.8333, 0.0012, 0.0512], ["Si", 0.6666, 0.1666, 0.051], ["Si", 0.8332, 0.5004, 0.0511], ["Si", 0.0002, 0.8332, 0.0519], ["Si", 0.9995, 0.3334, 0.0512], ["C", 0.1667, 0.5, 0.0643], ["C", 0.3333, 0.8333, 0.0643], ["C", 0.1667, 1.0, 0.0643], ["C", 0.3333, 0.3333, 0.0643], ["C", 0.5, 0.6667, 0.0643], ["C", 0.5, 0.1667, 0.0643], ["C", 0.6667, 0.5, 0.0643], ["C", 0.8333, 0.8333, 0.0643], ["C", 0.6667, 1.0, 0.0643], ["C", 0.8333, 0.3333, 0.0643], ["C", 0.0, 0.6667, 0.0643], ["C", 0.0, 0.1667, 0.0643], ["Si", 0.1667, 0.5, 0.103], ["Si", 0.3333, 0.8333, 0.103], ["Si", 0.1667, 1.0, 0.103], ["Si", 0.3333, 0.3333, 0.103], ["Si", 0.5, 0.6667, 0.103], ["Si", 0.5, 0.1667, 0.103], ["Si", 0.6667, 0.5, 0.103], ["Si", 0.8333, 0.8333, 0.103], ["Si", 0.6667, 1.0, 0.103], ["Si", 0.8333, 0.3333, 0.103], ["Si", 0.0, 0.6667, 0.103], ["Si", 0.0, 0.1667, 0.103], ["C", 0.1667, 0.6667, 0.1159], ["C", 0.3333, 0.0, 0.1159], ["C", 0.1667, 0.1667, 0.1159], ["C", 0.3333, 0.5, 0.1159], ["C", 0.5, 0.8333, 0.1159], ["C", 0.5, 0.3333, 0.1159], ["C", 0.6667, 0.6667, 0.1159], ["C", 0.8333, 0.0, 0.1159], ["C", 0.6667, 0.1667, 0.1159], ["C", 0.8333, 0.5, 0.1159], ["C", 0.0, 0.8333, 0.1159], ["C", 0.0, 0.3333, 0.1159], ["Si", 0.1667, 0.6667, 0.1545], ["Si", 0.3333, 0.0, 0.1545], ["Si", 0.1667, 0.1667, 0.1545], ["Si", 0.3333, 0.5, 0.1545], ["Si", 0.5, 0.8333, 0.1545], ["Si", 0.5, 0.3333, 0.1545], ["Si", 0.6667, 0.6667, 0.1545], ["Si", 0.8333, 0.0, 0.1545], ["Si", 0.6667, 0.1667, 0.1545], ["Si", 0.8333, 0.5, 0.1545], ["Si", 0.0, 0.8333, 0.1545], ["Si", 0.0, 0.3333, 0.1545], ["C", 1.0, 0.5, 0.1673], ["C", 0.1667, 0.8333, 0.1673], ["C", 0.0, 0.0, 0.1673], ["C", 0.1667, 0.3333, 0.1673], ["C", 0.3333, 0.6667, 0.1673], ["C", 0.3333, 0.1667, 0.1673], ["C", 0.5, 0.5, 0.1673], ["C", 0.6667, 0.8333, 0.1673], ["C", 0.5, 1.0, 0.1673], ["C", 0.6667, 0.3333, 0.1673], ["C", 0.8333, 0.6667, 0.1673], ["C", 0.8333, 0.1667, 0.1673], ["Si", 1.0, 0.5, 0.206], ["Si", 0.1667, 0.8333, 0.206], ["Si", 0.0, 0.0, 0.206], ["Si", 0.1667, 0.3333, 0.206], ["Si", 0.3333, 0.6667, 0.206], ["Si", 0.3333, 0.1667, 0.206], ["Si", 0.5, 0.5, 0.206], ["Si", 0.6667, 0.8333, 0.206], ["Si", 0.5, 1.0, 0.206], ["Si", 0.6667, 0.3333, 0.206], ["Si", 0.8333, 0.6667, 0.206], ["Si", 0.8333, 0.1667, 0.206], ["C", 0.1667, 0.6667, 0.2189], ["C", 0.3333, 0.0, 0.2189], ["C", 0.1667, 0.1667, 0.2189], ["C", 0.3333, 0.5, 0.2189], ["C", 0.5, 0.8333, 0.2189], ["C", 0.5, 0.3333, 0.2189], ["C", 0.6667, 0.6667, 0.2189], ["C", 0.8333, 0.0, 0.2189], ["C", 0.6667, 0.1667, 0.2189], ["C", 0.8333, 0.5, 0.2189], ["C", 0.0, 0.8333, 0.2189], ["C", 0.0, 0.3333, 0.2189], ["H", 0.1667, 0.6667, 0.2408], ["H", 0.3333, 0.0, 0.2408], ["H", 0.1667, 0.1667, 0.2408], ["H", 0.3333, 0.5, 0.2408], ["H", 0.5, 0.8333, 0.2408], ["H", 0.5, 0.3333, 0.2408], ["H", 0.6667, 0.6667, 0.2408], ["H", 0.8333, 0.0, 0.2408], ["H", 0.6667, 0.1667, 0.2408], ["H", 0.8333, 0.5, 0.2408], ["H", 0.0, 0.8333, 0.2408], ["H", 0.0, 0.3333, 0.2408], ["O", 0.318, 0.732, 0.694], ["O", 0.8334, 0.186, 0.965], ["Ga", 0.5166, 0.0126, 0.7724], ["O", 0.8228, 0.3528, 0.6408], ["Nb", 0.1927, 0.1581, 0.6194], ["O", 0.0238, 0.7461, 0.8318], ["Nb", 0.9834, 0.374, 0.6656], ["O", 0.0115, 0.9985, 0.9674], ["O", 0.2932, 0.6931, 0.7491], ["Ga", 0.6807, 0.0225, 0.8846], ["Ga", 0.8952, 0.0063, 0.6664], ["Nb", 0.5238, 0.445, 0.6667], ["O", 0.2457, 0.1446, 0.7068], ["O", 0.7938, 0.8425, 0.6441], ["O", 0.7674, 0.5027, 0.7522], ["O", 0.6896, 0.5319, 0.6373], ["O", 0.9169, 0.9661, 0.701], ["Ga", 0.9979, 0.2673, 0.7381], ["O", 0.3162, 0.8086, 0.6426], ["O", 0.3238, 0.1651, 0.9669], ["O", 0.0664, 0.6236, 0.788], ["O", 0.0645, 0.9117, 0.7491], ["O", 0.4845, 0.373, 0.7379], ["O", 0.6704, 0.3378, 0.9664], ["Nb", 0.8273, 0.6909, 0.8267], ["O", 0.1943, 0.3278, 0.5947], ["O", 0.2877, 0.0589, 0.641], ["O", 0.6126, 0.2111, 0.7732], ["O", 0.0365, 0.0287, 0.5948], ["O", 0.7857, 0.6505, 0.8636], ["O", 0.9121, 0.085, 0.7552], ["O", 0.1902, 0.8417, 0.5938], ["O", 0.9856, 0.3108, 0.7003], ["O", 0.6671, 0.3271, 0.5942], ["Ga", 0.8315, 0.3474, 0.9508], ["O", 0.8203, 0.298, 0.8135], ["O", 0.1873, 0.344, 0.7424], ["Ga", 0.1341, 0.7136, 0.6928], ["O", 0.4943, 0.9762, 0.9667], ["O", 0.8212, 0.1535, 0.5952], ["O", 0.8372, 0.1702, 0.8698], ["O", 0.0474, 0.497, 0.849], ["O", 0.8977, 0.8704, 0.8014], ["O", 0.4975, 0.6264, 0.6414], ["Nb", 0.9008, 0.9131, 0.765], ["O", 0.4917, 0.9899, 0.5912], ["Nb", 0.5191, 0.8326, 0.9452], ["Nb", 0.6462, 0.5501, 0.7328], ["O", 0.9785, 0.5148, 0.5955], ["O", 0.9392, 0.7086, 0.9136], ["O", 0.6726, 0.8225, 0.5932], ["O", 0.5002, 0.5273, 0.594], ["O", 0.1528, 0.3017, 0.9668], ["O", 0.6304, 0.7092, 0.823], ["O", 0.014, 0.5571, 0.6724], ["O", 0.5603, 0.9297, 0.7434], ["O", 0.8515, 0.703, 0.9669], ["Ga", 0.8086, 0.4776, 0.6143], ["O", 0.9941, 0.5, 0.9662], ["O", 0.1614, 0.4433, 0.6444], ["Nb", 0.5213, 0.7993, 0.8262], ["O", 0.5799, 0.9419, 0.8002], ["O", 0.4973, 0.617, 0.733], ["Nb", 0.786, 0.5334, 0.897], ["O", 0.5897, 0.8486, 0.6904], ["Nb", 0.4782, 0.9, 0.6704], ["Ga", 0.3116, 0.3301, 0.7209], ["Nb", 0.0094, 0.8333, 0.9445], ["Ga", 0.1268, 0.6532, 0.8252], ["Nb", 0.4549, 0.7573, 0.7254], ["O", 0.0776, 0.1098, 0.6491], ["O", 0.3311, 0.1379, 0.5931], ["Nb", 0.1619, 0.7544, 0.76], ["O", 0.4983, 0.4986, 0.9664], ["O", 0.3188, 0.932, 0.7713], ["Ga", 0.7427, 0.1631, 0.6269], ["O", 0.1537, 0.8329, 0.9657], ["O", 0.8144, 0.6577, 0.5946], ["O", 0.4949, 0.2674, 0.6716], ["O", 0.8325, 0.4069, 0.9151], ["O", 0.6123, 0.9818, 0.9174], ["O", 0.91, 0.3488, 0.7578], ["O", 0.6215, 0.5032, 0.912], ["Nb", 0.1988, 0.1868, 0.9437], ["O", 0.7438, 0.3899, 0.8649], ["O", 0.3528, 0.6872, 0.9663], ["Nb", 0.3473, 0.9516, 0.6171], ["Nb", 0.3222, 0.5047, 0.6205], ["O", 0.5698, 0.8985, 0.8589], ["Ga", 0.3274, 0.0854, 0.68], ["Nb", 0.7856, 0.3761, 0.779], ["O", 0.1537, 0.8924, 0.6864], ["Nb", 0.6844, 0.6995, 0.62], ["O", 0.5579, 0.0384, 0.6399], ["O", 0.4526, 0.0212, 0.6923], ["O", 0.6641, 0.8378, 0.967], ["O", 0.3512, 0.3449, 0.6343], ["O", 0.1066, 0.0111, 0.9223], ["O", 0.3147, 0.3324, 0.9201], ["Ga", 0.472, 0.5095, 0.9306], ["O", 0.6728, 0.551, 0.6948], ["O", 0.4866, 0.6806, 0.9208], ["O", 0.0616, 0.6845, 0.7273], ["O", 0.7727, 0.5256, 0.807], ["Ga", 0.0769, 0.9662, 0.7118], ["O", 0.3179, 0.7029, 0.8243], ["O", 0.8508, 0.147, 0.6561], ["Nb", 0.8652, 0.3359, 0.8501], ["O", 0.3786, 0.4376, 0.6881], ["O", 0.7519, 0.7504, 0.7495], ["O", 0.318, 0.6351, 0.5942]]}, "definitions": "The barrier for holes is the channel's valence edge less the insulator's, and that for electrons is the insulator's conduction edge less the channel's. By our own rule, the glass's valence edge passes over one filled level for every 20 anions, which in oxides usually puts it 0.2 to 0.7 eV under the highest, and with nitrogen can put it further. Its conduction edge passes over up to as many empty levels that are spread over fewer than ten atoms.", "run_times": ["r²SCAN and HSE06 on the channel's crystal (8 atoms): 8 s on 16 vCPUs (Intel Xeon).", "melt, quench and vibrations of the glass with PET-MAD, 6 runs (105 atoms): 1,709 to 2,204 s each on 4 vCPUs (AMD EPYC, Intel Xeon).", "r²SCAN relaxation of the glass in the DFT code, 6 runs (105 atoms): 209 to 713 s each on 16 vCPUs (AMD EPYC).", "levels of the glass in the DFT code, once with HSE06 and twice with dielectric-dependent PBE0, 6 runs (105 atoms): 362 to 730 s each on 16 vCPUs (AMD EPYC, Intel Xeon).", "melt and quench of the insulator on the channel with PET-MAD, 10 runs (279 atoms): 1,047 to 1,952 s each on 16 vCPUs (AMD EPYC, Intel Xeon).", "r²SCAN relaxation of the stack in the DFT code, 10 runs (375 atoms): 314 to 676 s each on 16 vCPUs (AMD EPYC, Intel Xeon)."]}